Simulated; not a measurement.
{"series": "On bare bixbyite Sc₂O₃(111), one Sc atom takes 2 of an anionic ligand", "what_changes": "the ligand", "about": "These values are gathered from the members' own records, and the series may have further members that aren't given here. A pair of members is compared in the methods that have both. The methods disagree on it if two put it in opposite orders, each by more than any stated margin, and it's otherwise too close to tell if one is within that margin. Signs are counted likewise. A percentage is null where the mean size is within the margin. Agreement between methods doesn't show that they're right.", "quantities": [{"quantity": "the energy to take up the last ligand from its acid, in eV", "methods_and_checks": ["A model of a step in thermal atomic layer etching. Materials and reagents are varied systematically, so this pair needn't be a known or workable etch. Each value is the energy of its equation's right side less the left, so a large positive one is a very unfavourable step. What isn't in square brackets is a gas. Each gas is the one written molecule, though some would condense or form dimers, as those of Al and Ga do strongly. Plane-wave PAW DFT, with no zero-point terms. Learned potentials proposed the structures, r²SCAN+rVV10 converged them, and any other method is a single point on those. RPBE has no dispersion term, so can put a state that dispersion binds, as it does a large adsorbed molecule, far too high. This sort missed our check against whether acetylacetone etches oxide powders continuously, a little or not at all, which tests only an order. Over 9 cases, the energy of an atom's whole removal from one flat face in r²SCAN+rVV10 put 7 of 20 like pairs (35%) in the measured order, where the mark was 75% and chance gives 50%. So these energies alone don't tell which oxides an acid etches. No other acid was tested. Split afterwards, 4 of 6 pairs of one valence were right, but only 3 of the other 14. The likely reason is that these energies lack the entropy of the gas that is used up, and so favour a metal that takes more ligands. With two or more ligands on the atom, one search alone can miss a far lower form. "], "members": [{"member": "CF₃COO", "note": "[Sc with 1 CF₃COO, 1 H] + CF₃COOH → [Sc with 2 CF₃COO, 2 H]. With 2 CF₃COO, 1 of the surface's own O has changed site. That state's energy includes this, on which the methods can differ much. By a learned potential, the surface with 2 CF₃COO on its Sc atom and 2 H on its O atoms is metastable by about 0.8 eV.", "r²SCAN+rVV10": -2.05, "HSE06-D3(BJ)": -1.96, "rev-vdW-DF2": -1.77, "RPBE": -0.97, "ωB97M-V": -2.08}, {"member": "CH₃COO", "note": "[Sc with 1 CH₃COO, 1 H] + CH₃COOH → [Sc with 2 CH₃COO, 2 H]. With 2 CH₃COO, 1 of the surface's own O has changed site. That state's energy includes this, on which the methods can differ much. By a learned potential, the surface with 1 CH₃COO on its Sc atom and 1 H on its O atoms is metastable by about 0.6 eV.", "r²SCAN+rVV10": -2.18, "HSE06-D3(BJ)": -2.14, "rev-vdW-DF2": -1.92, "RPBE": -1.14, "ωB97M-V": -2.26}, {"member": "HCOO", "note": "[Sc with 1 HCOO, 1 H] + HCOOH → [Sc with 2 HCOO, 2 H]. With 2 HCOO, 1 of the surface's own O has changed site. That state's energy includes this, on which the methods can differ much. By a learned potential, the surface with 2 HCOO on its Sc atom and 2 H on its O atoms is metastable by about 0.6 eV.", "r²SCAN+rVV10": -2.08, "HSE06-D3(BJ)": -2.02, "rev-vdW-DF2": -1.8, "RPBE": -1.08, "ωB97M-V": -2.18}, {"member": "Me₂amd", "note": "[Sc with 1 Me₂amd, 1 H] + H(Me₂amd) → [Sc with 2 Me₂amd, 2 H]. Me₂amd is N,N'-dimethylacetamidinate. By a learned potential, the surface with 2 Me₂amd on its Sc atom and 2 H on its O atoms is metastable by about 1.9 eV.", "r²SCAN+rVV10": -0.65, "HSE06-D3(BJ)": -0.69, "rev-vdW-DF2": -0.38, "RPBE": 1.04, "ωB97M-V": -0.69}, {"member": "OCH₃", "note": "[Sc with 1 OCH₃, 1 H] + CH₃OH → [Sc with 2 OCH₃, 2 H]. With 1 OCH₃, 1 of the surface's own O has changed site. That state's energy includes this, on which the methods can differ much. With 2 OCH₃, 2 of the surface's own O have changed site. That state's energy includes this, on which the methods can differ much. By a learned potential, the surface with 2 OCH₃ on its Sc atom and 2 H on its O atoms is metastable by about 0.4 eV.", "r²SCAN+rVV10": -1.42, "HSE06-D3(BJ)": -1.35, "rev-vdW-DF2": -1.24, "RPBE": -0.6, "ωB97M-V": -1.46}, {"member": "acac", "note": "[Sc with 1 acac, 1 H] + Hacac → [Sc with 2 acac, 2 H]. With 1 acac, 1 of the surface's own O has changed site. That state's energy includes this, on which the methods can differ much. With 2 acac, 1 of the surface's own O has changed site. That state's energy includes this, on which the methods can differ much. With 2 acac, a ligand is mainly bonded to a neighbouring Sc atom. acac is acetylacetonate. By a learned potential, the surface with 2 acac on its Sc atom and 2 H on its O atoms is metastable by about 0.6 eV.", "r²SCAN+rVV10": -1.9, "HSE06-D3(BJ)": -2.03, "rev-vdW-DF2": -1.47, "RPBE": 0.0, "ωB97M-V": -2.06}, {"member": "hfac", "note": "[Sc with 1 hfac, 1 H] + Hhfac → [Sc with 2 hfac, 2 H]. With 2 hfac, 1 of the surface's own O has changed site. That state's energy includes this, on which the methods can differ much. With 2 hfac, a ligand is mainly bonded to a neighbouring Sc atom. hfac is hexafluoroacetylacetonate. By DFT, the surface with 2 hfac on its Sc atom and 2 H on its O atoms is metastable by about 0.6 eV.", "r²SCAN+rVV10": -2.04, "HSE06-D3(BJ)": -1.99, "rev-vdW-DF2": -1.76, "RPBE": -0.71, "ωB97M-V": -2.17}], "agreement": {"margin": 0.03, "all methods but RPBE": {"on_each_member's_sign": {"agree": 7, "disagree": 0}, "on_each_pair's_order": {"agree": 15, "disagree": 2, "too_close_to_tell": 4}}, "all methods": {"on_each_member's_sign": {"agree": 5, "disagree": 1, "too_close_to_tell": 1}, "on_each_pair's_order": {"agree": 14, "disagree": 4, "too_close_to_tell": 3}}, "HSE06-D3(BJ) against r²SCAN+rVV10": {"on_each_member's_sign": {"agree": 7, "disagree": 0}, "on_each_pair's_order": {"agree": 15, "disagree": 2, "too_close_to_tell": 4}, "mean_difference": 0.02, "mean_absolute_difference_as_percent_of_the_mean_size": 3.9, "mean_absolute_difference_in_changes_between_members_as_percent_of_their_mean_size": 14.9}, "rev-vdW-DF2 against r²SCAN+rVV10": {"on_each_member's_sign": {"agree": 7, "disagree": 0}, "on_each_pair's_order": {"agree": 19, "disagree": 0, "too_close_to_tell": 2}, "mean_difference": 0.283, "mean_absolute_difference_as_percent_of_the_mean_size": 16.1, "mean_absolute_difference_in_changes_between_members_as_percent_of_their_mean_size": 13.2}, "ωB97M-V against r²SCAN+rVV10": {"on_each_member's_sign": {"agree": 7, "disagree": 0}, "on_each_pair's_order": {"agree": 17, "disagree": 0, "too_close_to_tell": 4}, "mean_difference": -0.0829, "mean_absolute_difference_as_percent_of_the_mean_size": 4.7, "mean_absolute_difference_in_changes_between_members_as_percent_of_their_mean_size": 10.4}, "RPBE against r²SCAN+rVV10": {"on_each_member's_sign": {"agree": 5, "disagree": 1, "too_close_to_tell": 1}, "on_each_pair's_order": {"agree": 18, "disagree": 1, "too_close_to_tell": 2}, "mean_difference": 1.27, "mean_absolute_difference_as_percent_of_the_mean_size": 71.9, "mean_absolute_difference_in_changes_between_members_as_percent_of_their_mean_size": 81.0}}}]}